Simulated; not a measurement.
{"material": "amorphous Si₉₅P₅ oxide", "nominal_atomic_percent": {"O": 66.94, "P": 1.65, "Si": 31.4}, "how_its_cells_were_made": "The learned potential PET-MAD-S 1.6 cooled 6 melts of about 100 atoms (starting temperature 4200 to 4500 K) at 93 to 99 K/ps, with its pressure corrected to DFT's, to 45% of their starting temperature, and then to 300 K in a few ps. VASP, in r²SCAN+rVV10 without spin, then relaxed each glass's atoms and volume at 0 K. Springs kept the hot anions from pairing. So fast a quench leaves more disorder than a real glass has, and the composition may really crystallise or unmix.", "cells": 6, "density": {"method": "The volume that VASP's r²SCAN+rVV10 gave after the learned potential's quench.", "known_error": "It was 4% from the measured density (root mean square) in 45 oxide glasses and dense films.", "g_per_cm3": 2.24}, "thermal_conductivity": {"method": "Calculated by the harmonic theory of Allen and Feldman, in r²SCAN+rVV10 without spin, by our plane-wave PAW DFT code. That relaxed each cell's atoms again at its volume, to 0.003 eV/Å, and found its force constants by perturbation theory, at 500 eV and Γ. They were interpolated to 4×4×4 wavevectors, with the long-ranged forces of the Born charges. A mode's diffusivity sums its couplings to the others by the heat flux, and we gave that sum's delta function a Gaussian's standard deviation of 1.5 meV, which is four spacings of the lower half of the modes. The modes have Bose–Einstein statistics, and the structure is frozen at every temperature. Anharmonicity, the long free paths of sound waves, any electrons' heat and a film's interfaces are left out.", "known_error": "It usually reads low, and it failed its check on films. For about 55 bulk oxide glasses at room temperature, it gave a median 0.8 of the measured value, and 0.65 to 1.1 for eight in ten. About a quarter of those were measured as diffusivities, which we multiplied by our own heat capacities. For 19 oxide and nitride films the median was 0.8 too, but that range was 0.5 to 1.6, and it predicted the changes between one laboratory's films no better than assuming none. In–Zn and In–Ga–Zn oxides read 0.45 to 0.75, and no oxide of Hf or Zr could be checked. Other temperatures are nearly unchecked, and the cold values can be much lower still, as Si₃N₄'s was at 100 K.", "numerical_tests": "In tests on three to fourteen oxide cells each, other k-points, a higher cutoff or HSE06 moved the value at 300 K by under 2%. Twice the atoms moved Al₂O₃'s by 2%, and SiO₂'s by −1 ± 8%. VASP's force constants, with our own sum, agreed within 3% in two cells.", "at_300_k_w_per_m_k": 0.898, "its_standard_error_over_the_cells": 0.02, "by_cell_at_300_k_w_per_m_k": {"1": 0.832, "2": 0.927, "3": 0.911, "4": 0.948, "5": 0.935, "6": 0.834}, "thermal_diffusivity_at_300_k_mm2_per_s": 0.549, "by_temperature_w_per_m_k": {"100 K": 0.444, "150 K": 0.619, "200 K": 0.741, "250 K": 0.83, "300 K": 0.898, "400 K": 0.991, "500 K": 1.05, "600 K": 1.09}}, "minimum_thermal_conductivity": {"method": "Cahill and Pohl's formula, for comparison, with the speeds of sound from Voigt's averages of VASP's r²SCAN+rVV10 elastic constants. For those a learned potential proposed how the ions follow a strain.", "known_error": "For about 75 oxides and nitrides, the value at 300 K was a median 1.0 times the measured one, and 0.7 to 1.6 for eight in ten. Such cells' Young's moduli average about a fifth under the measured ones, so the speeds are probably a tenth low.", "longitudinal_and_transverse_speeds_km_per_s": [5.69, 3.34], "at_300_k_w_per_m_k": 1.0, "at_high_temperature_w_per_m_k": 1.1}, "thermodynamics": {"method": "Our harmonic sums over the same r²SCAN+rVV10 modes of our DFT code, at constant volume.", "known_error": "They weren't checked against measurements. They leave out anharmonicity, expansion, the glass transition and the configurational entropy.", "heat_capacity_j_per_g_k": {"100 K": 0.258, "150 K": 0.407, "200 K": 0.533, "250 K": 0.64, "300 K": 0.731, "400 K": 0.872, "500 K": 0.968, "600 K": 1.03}, "vibrational_entropy_at_300_k_j_per_k_and_mole_of_atoms": 14.0, "zero_point_energy_mev_per_atom": 105.0}, "vibrations": {"method": "Our sums over the same harmonic r²SCAN+rVV10 modes and Allen–Feldman diffusivities of our DFT code, with the cells pooled. A participation ratio is 1 where all atoms share a mode's energy equally.", "known_error": "They weren't checked against measurements. In four cells of various glasses, VASP's wavenumbers agreed within about 5 cm⁻¹ (root mean square). So small a cell describes the lowest band poorly, and overstates a localised mode's participation ratio.", "columns": ["per cent of the modes", "their mean diffusivity in mm²/s", "per cent of the conductivity at 300 K", "their mean participation ratio at Γ", "per cent of the infrared intensity at Γ, by the Born charges of every cell"], "by_wavenumber_per_cm": {"0 to 100": [6.2, 0.948, 18.0, 0.47, 0.0], "100 to 200": [11.0, 0.83, 27.0, 0.5, 0.2], "200 to 300": [11.4, 0.653, 20.5, 0.48, 0.6], "300 to 400": [13.0, 0.475, 15.3, 0.49, 3.8], "400 to 500": [12.2, 0.329, 8.6, 0.46, 10.7], "500 to 600": [5.2, 0.265, 2.5, 0.42, 2.2], "600 to 700": [4.6, 0.375, 2.5, 0.4, 2.7], "700 to 800": [6.4, 0.334, 2.5, 0.31, 3.5], "800 to 900": [7.8, 0.184, 1.4, 0.26, 7.3], "900 to 1000": [3.6, 0.05, 0.1, 0.09, 12.3], "1000 to 1100": [8.3, 0.167, 0.7, 0.22, 41.5], "1100 to 1200": [7.0, 0.256, 0.7, 0.22, 11.0], "1200 to 1300": [2.8, 0.234, 0.2, 0.12, 3.4], "1300 to 1400": [0.4, 0.019, 0.0, 0.02, 0.6], "1400 to 1500": [0.1, 0.002, 0.0, 0.03, 0.1]}}, "dielectric_response": {"method": "Perturbation theory in r²SCAN+rVV10 by our DFT code, on a shifted 2×2×2 mesh, with the ions' part from the harmonic modes at Γ. One soft mode can dominate that part in a cell, so these are medians over every cell.", "known_error": "These weren't themselves checked against measurements. In 356 oxide cells both constants were a median 2% above those of a method in VASP, whose static constant erred by about 25% against measured oxides. That one was 1.6 to 1.8 times too high for five of nine films with much La or Zr, and only 0.4 to 0.6 of the four highest measured constants, those of Nb₂O₅, SrTa₂O₆, LaLuO₃ and a bismuth borate.", "electronic_dielectric_constant": 2.16, "static_dielectric_constant": 3.91, "mean_born_charges_e": {"O": -1.58, "P": 3.2, "Si": 3.19}}, "run_times": ["r²SCAN+rVV10 relaxation, perturbation theory with a field and Allen–Feldman sums in our DFT code, 6 runs (99 to 100 atoms): 341 to 459 s each on 16 vCPUs (AMD EPYC)."]}